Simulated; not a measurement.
{"formula": "SiTeS", "space_group": "P2_1/c", "property": "Bader charges", "method": {"name": "r²SCAN+rVV10, with Bader's analysis of the density", "program": "our DFT code", "known_error": "In our tests on over 100 crystals, our DFT code's and VASP's mean charges of an element differed by 0.01 e in the median, and by about 0.3 e at most, in perchlorates, where our DFT code's match a calculation with all the electrons."}, "notes": ["A Bader charge is not an oxidation state: in a salt it's usually smaller, and in an alloy it also counts how the atoms share the space.", "Our own script averages the atoms' charges, and gives any maximum of the density on a bond between two like atoms of a non-metal or metalloid to those atoms.", "The values leave out spin–orbit coupling.", "The remaining notes are on the crystal's structure and ground state.", "The gap in r²SCAN+rVV10 is typically 20 to 30% too narrow, by our tests."], "caution": "The crystal's structure or ground state is in some doubt; see the notes after the results.", "structure": {"cell": {"a": 7.453, "b": 7.689, "c": 6.668, "beta": 113.81}, "sites": [["Si", "4e", 0.1302, 0.1245, 0.1345], ["Te", "4e", 0.2852, 0.1142, 0.5475], ["S", "4e", 0.1845, 0.6217, 0.5176]], "relaxed_in": "r²SCAN+rVV10", "starting_structure": "a calculated one, made by putting other elements into a structure from the Materials Project or the Crystallography Open Database and relaxing it with the learned potential PET-OMat"}, "values": {"mean_charges_e": {"Si": 1.8, "Te": -0.46, "S": -1.34}, "mean_basin_volumes_Å3": {"Si": 10.8, "Te": 43.4, "S": 33.1}}, "ground_state": {"method": "r²SCAN+rVV10", "program": "our DFT code", "energy_above_hull_meV_per_atom": 28, "magnetic_order": "none"}, "notes_on_the_results": {"notes": ["The remaining notes are on the crystal's structure and ground state.", "The crystal's relaxation moved far from the starting structure."]}, "run_times": {"this_property": ["Our DFT code, r²SCAN+rVV10 single point with Bader charges (12 atoms, 120 k-points): 11 s on 16 vCPUs (AMD EPYC)."]}}